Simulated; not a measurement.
{"formula": "BaMgAg2In2", "space_group": "P-3m1", "property": "plasma frequency and Fermi velocity", "method": {"name": "r²SCAN", "program": "The DFT code and BoltzTraP2 26.3.1", "known_error": "In our tests on 28 metals, its plasma frequencies missed the measured ones by 13% in the median and were mostly too high, most of all in the magnets Fe and FeSn, at 1.7 and 2.6 times the measured."}, "notes": ["BoltzTraP2 interpolated the bands from 419 irreducible k-points. The sums over the Fermi surface are at 300 K, without spin–orbit coupling. The plasma frequency is Drude's, unscreened. All electrons are taken to have one mean free path λ, which isn't calculated. Correlations that make electrons heavier are left out."], "values": {"plasma_frequency_eV": 4.74, "rms_fermi_velocity_1e5_m_per_s": 7.2, "resistivity_times_mean_free_path_1e-16_ohm_m2": 17.0, "lowest_plasma_frequency_eV": 1.96, "highest_plasma_frequency_eV": 5.64, "resistivity_times_mean_free_path_along_best_axis_1e-16_ohm_m2": 12.4, "resistivity_times_mean_free_path_along_worst_axis_1e-16_ohm_m2": 66.8}, "structure": {"cell": {"a": 4.759, "c": 8.145}, "sites": [["Ba", "1a", 0, 0, 0], ["Mg", "1b", 0, 0, 0.5], ["Ag", "2d", "1/3", "2/3", 0.3434], ["In", "2d", "1/3", "2/3", 0.7029]], "relaxed_in": "r²SCAN", "starting_structure": "a calculated one from the Alexandria database"}, "ground_state": {"method": "r²SCAN", "program": "dft", "energy_above_hull_meV_per_atom": 64, "magnetic_order": "none"}, "notes_on_the_results": {"notes": ["The plasma frequency is 5.64 eV in the ab plane and 1.96 along c, with a root mean square of 4.74. On their own k-mesh, these sums have 0.44 states per eV and atom at the Fermi level.", "The resistivity times λ is 12.4 × 10⁻¹⁶ Ω m² in the ab plane and 66.8 along c, with a harmonic mean of 17.0."]}, "run_times": {"this_property": ["r²SCAN single point with band energies, 2 runs (6 atoms, 320 k-points): 16 s (bands at 69 k-points) and 19 s (bands at 161 k-points) on 4 vCPUs (AMD EPYC).", "r²SCAN single point with band energies, 3 runs (6 atoms, 320 k-points): from 7 s (bands at 320 k-points) to 12 s (bands at 419 k-points) on 16 vCPUs (AMD EPYC), summing to 30 s.", "BoltzTraP2, band interpolation and Boltzmann transport, 3 runs (6 atoms, 5 bands): from 11 s (419 irreducible k-points) to 15 s (69 irreducible k-points) on 4 vCPUs (AMD EPYC), summing to 38 s.", "Together these used 13 vCPU-minutes."]}}